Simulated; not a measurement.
{"formula": "Ba2CaLaSe4", "space_group": "P2/m", "property": "relaxed structure and formation energy", "method": {"name": "r²SCAN+rVV10", "program": "dft"}, "notes": ["A learned potential took the relaxation's first steps, and DFT finished it. No distortion of lower symmetry was looked for, except any that an order of spins or orbitals brings, so the crystal may be unstable against one.", "The hull is built from a list of measured and predicted phases of these elements, in the same method. Most of those were relaxed by a learned potential and then loosely by DFT, which in a few left the potential's cell as it was.", "The states at the Fermi level are averaged over about 0.1 eV.", "A label such as Ba1 counts that element's sites, in the structure's order.", "The formation energy is relative to bcc Ba, fcc Ca, double hcp La and trigonal Se.", "Our list of phases has no other structure of this formula, so none was compared."], "values": {"formation_energy_eV_per_atom": -2.311, "energy_above_hull_meV_per_atom": 39, "cohesive_energy_eV_per_atom": 5.02, "band_gap_eV": 0.0, "states_at_fermi_level_per_eV_per_atom": 0.27, "unenhanced_sommerfeld_coefficient_mJ_per_K2_per_mol_of_atoms": 0.63, "density_g_per_cm3": 5.15, "volume_Å3_per_atom": 31.01, "magnetic_order": "none", "dimensions_of_bonding": 3, "is_polar": false, "nearest_neighbours_Å": {"Ca–Se": 3.02, "La–Se": 3.04, "Ba–Se": 3.24}, "neighbours": {"Ba1": "6 Se (4 at 3.24 and 2 at 3.25 Å) [BaSe₆ octahedron, angles 85 to 95°]", "Ba2": "6 Se at 3.27 Å [BaSe₆ octahedron, angles 85 to 95°]", "Ca": "6 Se at 3.02 Å [CaSe₆ octahedron, angles 86 to 94°]", "La": "6 Se (2 at 3.04 and 4 at 3.05 Å) [LaSe₆ octahedron, angles 86 to 94°]", "Se1": "2 Ca at 3.02 Å, 1 La at 3.04 Å and 3 Ba (1 at 3.25 and 2 at 3.27 Å)", "Se2": "1 Ca at 3.02 Å, 2 La at 3.05 Å and 3 Ba (2 at 3.24 and 1 at 3.27 Å)"}, "lowest_mixture_of_other_formulas": [{"formula": "BaSe", "space_group": "Fm-3m", "share_of_atoms": 0.5, "formation_energy_eV_per_atom": -2.395, "structure_is_from": "the Materials Project"}, {"formula": "CaSe", "space_group": "Fm-3m", "share_of_atoms": 0.25, "formation_energy_eV_per_atom": -2.337, "structure_is_from": "the Materials Project"}, {"formula": "LaSe", "space_group": "Fm-3m", "share_of_atoms": 0.25, "formation_energy_eV_per_atom": -2.274, "structure_is_from": "the Materials Project"}], "energy_above_that_mixture_meV_per_atom": 39}, "structure": {"cell": {"a": 7.634, "b": 4.413, "c": 7.794, "beta": 109.12}, "sites": [["Ba", "1a", 0, 0, 0], ["Ba", "1e", 0.5, 0.5, 0], ["Ca", "1f", 0, 0.5, 0.5], ["La", "1g", 0.5, 0, 0.5], ["Se", "2m", 0.2387, 0, 0.7227], ["Se", "2n", 0.255, 0.5, 0.2743]], "relaxed_in": "r²SCAN+rVV10", "before_relaxation": {"source": "a calculated one from the Alexandria database", "space_group": "P2/m", "cell": {"a": 7.708, "b": 4.459, "c": 7.854, "beta": 109.18}, "sites": [["Ba", "1a", 0, 0, 0], ["Ba", "1e", 0.5, 0.5, 0], ["Ca", "1f", 0, 0.5, 0.5], ["La", "1g", 0.5, 0, 0.5], ["Se", "2m", 0.2394, 0, 0.7217], ["Se", "2n", 0.2569, 0.5, 0.2763]]}}, "notes_on_the_results": {"notes": ["Through its 6 Se, Ba1 shares edges with 6 Ba, 4 Ca and 2 La, and corners with 6 La. Through its 6 Se, Ba2 shares edges with 6 Ba, 2 Ca and 4 La, and corners with 6 Ca. Through its 6 Se, Ca shares edges with 6 Ba, 2 Ca and 4 La, and corners with 6 Ba. Through its 6 Se, La shares edges with 6 Ba, 4 Ca and 2 La, and corners with 6 Ba.", "No lower state came from starting with parallel or opposed spins."], "on_the_method": {"known_error": "On compounds with a large volume per atom in our tests, it missed measured formation enthalpies by 0.06 eV per atom and volumes by 1.7% on average. Its competing phases and elements may have used any of our builds. Put on one zero, their energies agreed within 0.13 meV per atom in nine of ten, but about one magnetic run in fifty ended in another state."}}, "run_times": {"relaxation_and_ground_state": ["The learned potential PET-MAD, first guess at the structure, which DFT may not use (8 atoms): 11 s on 4 vCPUs (AMD EPYC).", "r²SCAN+rVV10 single point, 3 runs (8 atoms): from 14 s (140 k-points, light settings) to 15 s (36 k-points, spin-polarised) on 4 vCPUs (AMD EPYC), summing to 43 s.", "r²SCAN+rVV10 single point, 8 runs: from 8 s (8 atoms, 140 k-points, spin-polarised, light settings) to 16 s (16 atoms, 4×4×4 k-mesh, spin-polarised, light settings) on 16 vCPUs (AMD EPYC), summing to 1.7 min.", "r²SCAN+rVV10 relaxation (8 atoms, 144 k-points, 5 steps): 13 s on 16 vCPUs (AMD EPYC).", "r²SCAN+rVV10 single point with band energies (8 atoms, 200 k-points, bands at 269 k-points): 12 s on 16 vCPUs (AMD EPYC).", "Together these used 37 vCPU-minutes."]}}